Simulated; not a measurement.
{"formula": "Ba3InSb3", "space_group": "Cmce", "property": "effective masses", "method": {"name": "r²SCAN+rVV10 without spin–orbit coupling or phonons, as the bare bands' conductivity masses, averaged over each edge's carriers at 300 K", "program": "The DFT code and BoltzTraP2 26.3.1", "known_error": "In our tests against HSE06 with spin–orbit coupling, r²SCAN's mean masses were 8% off for the electrons of 12 semiconductors and 13% off for the holes of nine, which were mostly too light."}, "notes": ["A carrier's mass is the harmonic mean over directions.", "The distance to the next band is the least at one k-point, among the states within 0.1 eV of the edge.", "Spin–orbit coupling on its heavy atoms can change the masses markedly.", "The remaining notes are on the crystal's structure and ground state.", "The ground state's band edges weren't searched for again with spin–orbit coupling, so its gap with that may be too wide. The ground state's two gaps alone don't show whether spin–orbit coupling has inverted the bands.", "With spin–orbit coupling a gap in r²SCAN+rVV10 is usually too narrow, unless the bands are inverted, so it needn't be nearer the real one than the gap without."], "caution": "The crystal's structure or ground state is in some doubt; see the notes after the results.", "values": {"electron_mass_mₑ": 0.5, "electron_masses_by_direction_mₑ": {"along c": 0.42, "along a": 0.55, "along b": 0.56}, "electron_density_of_states_mass_mₑ": 0.47, "effective_density_of_conduction_states_at_300_K_per_cm3": 8.2e+18, "conduction_bottom_at": "Γ", "distance_to_the_next_conduction_band_eV": 0.28, "hole_mass_mₑ": 0.52, "hole_masses_by_direction_mₑ": {"along c": 0.26, "along b": 0.89, "along a": 1.3}, "hole_density_of_states_mass_mₑ": 0.63, "effective_density_of_valence_states_at_300_K_per_cm3": 1.3e+19, "valence_top_at": "Γ", "distance_to_the_next_valence_band_eV": 0.0}, "structure": {"cell": {"a": 21.546, "b": 7.298, "c": 14.285}, "sites": [["Ba", "8f", 0, 0.1905, 0.1455], ["Ba", "16g", 0.1753, 0.1972, 0.8707], ["In", "8d", 0.4127, 0, 0], ["Sb", "8f", 0, 0.2144, 0.3924], ["Sb", "16g", 0.1615, 0.2138, 0.6239]], "relaxed_in": "r²SCAN+rVV10", "starting_structure": "a calculated one from the Alexandria database"}, "ground_state": {"method": "r²SCAN+rVV10", "program": "dft", "energy_above_hull_meV_per_atom": 0, "magnetic_order": "none"}, "notes_on_the_results": {"notes": ["The remaining notes are on the crystal's structure and ground state.", "In r²SCAN+rVV10, a gap as narrow as this crystal's is often half the real one, or less."]}, "run_times": {"this_property": ["r²SCAN+rVV10 single point with band energies, 6 runs (28 atoms, 24 k-points): from 23 s (bands at 17 k-points) to 2.5 min (bands at 320 k-points) on 16 vCPUs (AMD EPYC), summing to 8.5 min.", "BoltzTraP2, band interpolation and Boltzmann transport (28 atoms, 10 bands, 402 irreducible k-points): 5 s on 4 vCPUs (AMD EPYC).", "Together these used 2.3 vCPU-hours."]}}